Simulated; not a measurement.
{"formula": "Y2CoNiB2N2", "space_group": "P-4m2", "property": "relaxed structure and formation energy", "method": {"name": "r²SCAN", "program": "dft", "known_error": "On compounds other than oxides and halides in our tests, it missed measured formation enthalpies by 0.06 eV per atom and volumes by 1.6% on average. Its competing phases and elements may have used any of our builds. Put on one zero, their energies agreed within 0.13 meV per atom in nine of ten, but about one magnetic run in fifty ended in another state."}, "notes": ["A learned potential took the relaxation's first steps, and DFT finished it. No distortion of lower symmetry was looked for, except any that an order of spins or orbitals brings, so the crystal may be unstable against one.", "The hull is built from a list of measured and predicted phases of these elements, in the same method. Most of those were relaxed by a learned potential and then loosely by DFT, which in a few left the potential's cell as it was.", "In our tests the cohesive energies of 22 transition metals missed by 0.4 eV per atom on average, and a compound carries its elements' errors in proportion.", "The states at the Fermi level are averaged over about 0.1 eV.", "Our list of phases has no other structure of this formula, so none was compared."], "structure": {"cell": {"a": 3.47, "c": 7.467}, "sites": [["Y", "2g", 0, 0.5, 0.3317], ["Co", "1a", 0, 0, 0], ["Ni", "1b", 0.5, 0.5, 0], ["B", "2g", 0, 0.5, 0.8469], ["N", "2g", 0, 0.5, 0.6475]], "relaxed_in": "r²SCAN", "before_relaxation": {"source": "a calculated one from the Open Quantum Materials Database", "space_group": "P-4m2", "cell": {"a": 3.49, "c": 7.463}, "sites": [["Y", "2g", 0, 0.5, 0.3319], ["Co", "1a", 0, 0, 0], ["Ni", "1b", 0.5, 0.5, 0], ["B", "2g", 0, 0.5, 0.8475], ["N", "2g", 0, 0.5, 0.6484]]}}, "values": {"formation_energy_eV_per_atom": -1.184, "energy_above_hull_meV_per_atom": 0, "cohesive_energy_eV_per_atom": 6.13, "band_gap_eV": 0.0, "states_at_fermi_level_per_eV_per_atom": 0.38, "unenhanced_sommerfeld_coefficient_mJ_per_K2_per_mol_of_atoms": 0.89, "density_g_per_cm3": 6.37, "volume_Å3_per_atom": 11.24, "magnetic_order": "none", "dimensions_of_bonding": 3, "is_polar": false, "nearest_neighbours_Å": {"B–N": 1.49, "Co–B": 2.08, "Ni–B": 2.08, "Y–N": 2.36}, "neighbours": {"Y": "5 N (1 at 2.36 and 4 at 2.46 Å), 4 B at 2.79 Å, 2 Co at 3.02 Å, 2 Ni at 3.02 Å and 8 Y (4 at 3.47 and 4 at 3.51 Å) [1 more B at 3.62 Å]", "Co": "4 B at 2.08 Å, 4 Ni at 2.45 Å and 4 Y at 3.02 Å [CoB₄ tetrahedron]", "Ni": "4 B at 2.08 Å, 4 Co at 2.45 Å and 4 Y at 3.02 Å [NiB₄ tetrahedron]", "B": "1 N at 1.49 Å, 2 Co at 2.08 Å and 2 Ni at 2.08 Å", "N": "1 B at 1.49 Å and 5 Y (1 at 2.36 and 4 at 2.46 Å)"}, "shortest_distances_of_other_pairs_Å": {"Co–Co": 3.47, "Ni–Ni": 3.47}, "lowest_mixture_of_other_formulas": [{"formula": "YCoBN", "space_group": "P4/nmm", "share_of_atoms": 0.5, "formation_energy_eV_per_atom": -1.149, "structure_is_from": "OQMD"}, {"formula": "YNiBN", "space_group": "P4/nmm", "share_of_atoms": 0.5, "formation_energy_eV_per_atom": -1.213, "structure_is_by_analogy": true}], "energy_above_that_mixture_meV_per_atom": -3}, "notes_on_the_results": {"notes": ["Through its 5 N, Y shares edges with 8 Y, and corners with 4 Y (Y–N–Y 173°). That count leaves out Co, Ni and B.", "The formation energy is relative to hcp Y (ferromagnetic in r²SCAN, unlike the real metal; the moments lower that metal by about 40 meV per Y atom), ferromagnetic fcc Co (lower in r²SCAN than its usual form), ferromagnetic fcc Ni, α-rhombohedral B and N₂ molecules.", "No lower state came from starting with parallel or opposed spins."]}, "run_times": {"relaxation_and_ground_state": ["The learned potential PET-OMat, first guess at the structure, which DFT may not use (8 atoms): 11 s on 4 vCPUs (AMD EPYC).", "r²SCAN single point, 11 runs: from 8 s (8 atoms, 384 k-points, light settings) to 35 s (16 atoms, 192 k-points, spin-polarised, light settings) on 4 vCPUs (AMD EPYC), summing to 2.9 min.", "r²SCAN single point (16 atoms, 192 k-points, spin-polarised, light settings): 18 s on 16 vCPUs (AMD EPYC).", "r²SCAN relaxation (8 atoms, 432 k-points, 6 steps): 16 s on 4 vCPUs (AMD EPYC).", "r²SCAN single point with band energies (8 atoms, 486 k-points, bands at 234 k-points): 23 s on 4 vCPUs (AMD EPYC).", "Together these used 20 vCPU-minutes."]}}